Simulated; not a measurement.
{"property": "XPS core-level shifts at a defect", "host": "β-Ga₂O₃", "formula": "Ga2O3", "space_group": "C2/m", "defect": "Al on a site of Ga next to Zn on a site of Ga", "symbol": "Al_Ga–Zn_Ga(-1)", "charge": -1, "series": ["Core-level shifts of Zn in β-Ga₂O₃", "Core-level shifts of Al in β-Ga₂O₃", "Core-level shifts of the host's atoms around a guest on a site of Ga next to Zn on a site of Ga in β-Ga₂O₃"], "method": "Every value is calculated by DFT, and not measured, in the plane-wave PAW program VASP 6.6.1. The cell has 170 sites, on a lattice from r²SCAN in our DFT code, with one mean-value k-point, a cutoff of 410 eV, a finer grid for the density than usual and the PAW files Al_GW, Ga_d_GW, O and Zn. The start is the lowest state of this charge in an earlier search of many sites, shapes and spins, in r²SCAN and HSE06. Its relaxation is in the meta-GGA r²SCAN, as a closed shell. That state's bonds, charges and core levels are used to choose at most three atoms, within 5.5 Å of the defect. On that structure, r²SCAN, the screened hybrid HSE06 and the GGA PBEsol give each one's binding energy as the difference of two total energies (ΔSCF), without and with a whole core hole. Its electron leaves the cell, the valence electrons relax, and the atoms and the other core electrons are held. The hole has no spin, and there is no spin–orbit coupling. Such an energy holds a constant of the PAW file, so only its shift is given, from a reference in the same supercell. Our own code aligns each cell with the perfect one by its far atoms' core levels, and takes out the potential of a charged defect's images, as Kumagai and Oba's point charges (Phys. Rev. B 89, 195205) in the crystal's calculated static permittivity. Bader charges are from critic2, with the smooth valence density summed in the whole density's basins, so they can differ from all-electron ones. The warm-ups start from neutral atoms' density, which in a charged cell draws a harmless warning from VASP's mixer (BRMIX).", "definitions": "A positive shift is to a higher binding energy. It's that between two peaks of one sample, with one Fermi level, in the limit of few defects. A defect that moves the Fermi level also moves all the peaks together, which isn't counted. A charged defect's own potential is counted, with no screening by free carriers or by a nearby defect of the other sign. The initial-state part is from the Kohn–Sham core level in the ground state, and the screening part is the rest, which is negative where the electrons screen the hole better than at the reference. The final state is the one that an SCF with a closed shell reached, and there are no satellites, widths or intensities. Few atoms lie beside a dilute defect, so a shift doesn't show that its peak could be seen. A small v is a vacancy.", "lab_check": "This method missed its lab check, whose mark was a mean miss of 25%. On 36 shifts of a host's atom with one or two known bonds changed, r²SCAN's mean miss was 0.63 eV, or 56% of the measured shifts' mean size (59% in HSE06 and 52% in PBEsol). Of the 34 that were measured at 0.3 eV or more, it gave 33 the right sign and 1 almost no shift, but it gave the smaller shift of Si–H in silicon the wrong sign. All are lines of O, C, Si, Ge or As, so no metal's line was checked, and none was measured at a lone defect in a bulk crystal. They are of the same bond at a surface, at an interface or in a film, where its strain, screening and charge differ. Our shift was too large in 13 of the 14 where our defect was charged (mostly O–H), and too small in 15 of the 22 where it was neutral. On 6 shifts between two forms of a guest, mostly in heavily doped or implanted samples, r²SCAN's mean miss was 2.55 eV (89%), with every sign right. Most of that miss is from two shifts in SiO₂ between forms of opposite charge, which it made about 2.5 times too large.", "known_error": "In our tests in r²SCAN, a cell about twice as large moved 35 shifts at 16 charged defects by a mean 0.02 eV (1.5% of their mean size) and at most 0.08, and 12 shifts at 6 neutral ones by a mean 0.04 eV (6%) and at most 0.15, at a deep defect in silicon. A cutoff of 600 eV with harder PAW files for the light elements moved 20 shifts by a mean 0.01 eV (0.7%). Like atoms' core levels in the perfect cells differ by up to 0.04 eV, and mostly by under 0.01, so a shift of under 0.1 eV means little. Searching 61 defects again, with three times the random moves, found a lower state at 7 of their 183 stable charges (4%).", "notes": ["In our tests on a few gas molecules, the frozen core of this PAW file for Al put two Al 2p shifts a mean 0.15 eV (12%) off all-electron ΔSCF's in PySCF."], "lines": [{"line": "Zn 2p", "atom": "Zn1", "which": "the defect's own Zn", "neighbours_in_r²SCAN": "6 O at 1.99 to 2.23 Å", "Bader_charge_in_r²SCAN_e": 1.38, "against": "the line of Zn_Ga(-1) in the same crystal", "shift_eV": {"r²SCAN": 0.05, "HSE06": 0.05, "PBEsol": 0.04}, "agreement_between_methods": "The three methods agree that it's within 0.1 eV of zero. They span 0.01 eV.", "parts_in_r²SCAN_eV": {"initial_state": 0.04, "screening": 0.01}, "alignment_and_images_included_in_r²SCAN_eV": 0.0, "reference_sites_in_r²SCAN": [{"neighbours": "6 O at 2.00 to 2.21 Å", "Bader_charge_e": 1.38}]}, {"line": "Al 2p", "atom": "Al2", "which": "the defect's own Al", "neighbours_in_r²SCAN": "6 O at 1.84 to 2.03 Å", "Bader_charge_in_r²SCAN_e": 2.53, "against": "the line of Al_Ga(0) in the same crystal", "shift_eV": {"r²SCAN": -0.54, "HSE06": -0.55, "PBEsol": -0.52}, "agreement_between_methods": "The three methods agree on the sign. They span 0.03 eV, or 6% of their mean size.", "parts_in_r²SCAN_eV": {"initial_state": -0.54, "screening": 0.0}, "alignment_and_images_included_in_r²SCAN_eV": -0.33, "reference_sites_in_r²SCAN": [{"neighbours": "6 O at 1.88 to 2.00 Å", "Bader_charge_e": 2.53}]}, {"line": "O 1s", "atom": "O3", "which": "the O whose bonds the defect changes most, or one of several such, which is on or near a site of its own, 1.8 Å from the nearest part of the defect", "neighbours_in_r²SCAN": "1 Ga at 1.81 Å, 1 Al at 1.84 Å and 1 Zn at 2.03 Å", "Bader_charge_in_r²SCAN_e": -1.41, "against": "the line of O on the same kind of site in the perfect crystal", "shift_eV": {"r²SCAN": -0.87, "HSE06": -0.9, "PBEsol": -0.84}, "shift_from_the_mean_line_of_all_its_sites_eV": {"r²SCAN": -1.09, "HSE06": -1.13, "PBEsol": -1.06}, "agreement_between_methods": "The three methods agree on the sign. They span 0.06 eV, or 7% of their mean size.", "parts_in_r²SCAN_eV": {"initial_state": -1.03, "screening": 0.16}, "alignment_and_images_included_in_r²SCAN_eV": -0.34, "reference_sites_in_r²SCAN": [{"share": 0.33, "neighbours": "4 Ga at 1.87 to 2.08 Å", "Bader_charge_e": -1.31, "shift_from_the_mean_eV": 0.1}, {"share": 0.33, "neighbours": "3 Ga at 1.84 to 1.94 Å", "Bader_charge_e": -1.3, "shift_from_the_mean_eV": 0.12}, {"is_this_atom's": true, "share": 0.33, "neighbours": "3 Ga at 1.84 to 1.94 Å", "Bader_charge_e": -1.3, "shift_from_the_mean_eV": -0.22}]}], "structure_in_r²SCAN": {"shape": "One Zn lies on a 6-fold site of Ga, with 6 O at 1.99 to 2.23 Å. One Al lies on a 6-fold site of Ga, with 6 O at 1.84 to 2.03 Å. Those two atoms are 3.01 Å apart. The site of Ga that holds Zn is of kind 2 of 2, which has 6 O at 1.94 to 2.07 Å in the perfect crystal. The site of Ga that holds Al is of kind 2 of 2, which has 6 O at 1.94 to 2.07 Å in the perfect crystal.", "largest_force_eV_per_Å": 0.02, "triplet_above_the_closed_shell_at_this_structure_and_k_point_eV": 3.5, "nearest_and_most_shifted_atoms": {"columns": "atom, x, y and z (Å from the defect's middle), Bader charge (e), and initial-state shift (eV; Al 2p, Ga 2p, O 1s and Zn 2p) from its own site in the perfect crystal, or for one of the defect's own atoms from its reference", "rows": ["Zn1 0.008 1.506 -0.051 +1.38 +0.04", "Al2 -0.008 -1.506 0.051 +2.53 -0.54", "O3 0.381 -0.162 -1.141 -1.41 -1.03", "O4 -1.870 -1.516 -0.284 -1.39 -0.45", "O5 0.308 -2.989 -1.095 -1.39 -0.50", "O6 -0.168 -0.151 1.437 -1.39 -0.85", "O7 1.846 -1.546 0.692 -1.39 -0.51", "O8 -1.965 1.527 -0.319 -1.29 -0.78", "O9 0.426 3.136 -1.179 -1.30 -0.79", "O10 -0.185 -3.005 1.406 -1.38 -0.40", "O11 1.934 1.522 0.775 -1.30 -0.65", "O12 -0.159 3.144 1.461 -1.30 -0.73", "Ga13 -0.014 -4.533 0.027 +1.99 -0.25", "Ga14 -0.005 4.549 0.024 +2.00 -0.49", "Ga15 1.687 0.015 2.094 +2.00 -0.44", "Ga16 1.712 -3.018 2.105 +2.00 -0.28"]}, "references": {"Al_Ga(0)": "One Al lies on a 6-fold site of Ga, with 6 O at 1.88 to 2.00 Å. The site of Ga that holds Al is of kind 2 of 2, which has 6 O at 1.94 to 2.07 Å in the perfect crystal.", "Zn_Ga(-1)": "One Zn lies on a 6-fold site of Ga, with 6 O at 2.00 to 2.21 Å. The site of Ga that holds Zn is of kind 2 of 2, which has 6 O at 1.94 to 2.07 Å in the perfect crystal."}, "primitive_cell_Å": ["0.0000 3.0398 0.0000", "-1.3888 0.0000 5.6410", "6.1283 -1.5199 0.0022"], "supercell_matrix": [[-2, -2, -1], [-4, 1, 0], [1, -1, -2]], "nearest_image_Å": 12.6}, "run_times": ["r²SCAN relaxation in VASP, with core levels and a triplet's single point, 3 runs (170 atoms): 1,812 to 2,228 s each on 16 vCPUs (AMD EPYC).", "r²SCAN relaxation of the perfect cell in VASP, with core levels (170 atoms): 1,010 s on 16 vCPUs (AMD EPYC).", "r²SCAN single point in VASP, and its Bader charges in critic2, 4 runs (170 atoms): 614 to 876 s each on 16 vCPUs (AMD EPYC, Intel Xeon).", "r²SCAN single points without a core hole and with each, in VASP, from a semilocal warm-up, 4 runs (170 atoms): 685 to 3,334 s each on 16 vCPUs (AMD EPYC).", "HSE06 single point without a core hole, in VASP, from a semilocal warm-up, 4 runs (170 atoms): 2,353 to 2,706 s each on 16 vCPUs (AMD EPYC, Intel Xeon).", "HSE06 single point with a core hole, in VASP, from a semilocal warm-up, 8 runs (170 atoms): 2,440 to 3,707 s each on 16 vCPUs (AMD EPYC, Intel Xeon).", "PBEsol single points without a core hole and with each, in VASP, from a semilocal warm-up, 4 runs (170 atoms): 481 to 1,629 s each on 16 vCPUs (AMD EPYC).", "PBEsol single point without a core hole, in VASP, from a semilocal warm-up (170 atoms): 371 s on 16 vCPUs (AMD EPYC)."]}